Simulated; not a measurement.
{"formula": "K2AuSb", "space_group": "Cmcm", "property": "a calculation that gave no result", "of": {"calculation": "a search for hops corrected by DFT", "settings": {"ion": "Sb", "by": "interstitial", "charge": 0, "directions": 1}}, "method": {"name": "a search for hops corrected by DFT, for the crystal as relaxed in r²SCAN+rVV10", "program": "UPET 0.3.1, and the DFT code"}, "notes": ["The remaining notes are on the crystal's structure and ground state.", "Without spin–orbit coupling, a narrow gap in r²SCAN+rVV10 of a compound of Sb, Te, Hg or Tl can be too wide as well as too narrow."], "structure": {"cell": {"a": 10.383, "b": 7.841, "c": 6.458}, "sites": [["K", "8g", 0.1701, 0.3329, 0.25], ["Au", "4a", 0, 0, 0], ["Sb", "4c", 0, 0.7308, 0.25]], "relaxed_in": "r²SCAN+rVV10", "starting_structure": "a calculated one from the Materials Project"}, "ground_state": {"method": "r²SCAN+rVV10", "program": "dft", "energy_above_hull_meV_per_atom": 0, "magnetic_order": "none"}, "notes_on_the_results": {"notes": ["No barrier is given for interstitial Sb in a neutral cell, since one candidate hop's saddle wasn't reached or wasn't sought, and the learned potential's rough energy halfway along it, 0.28 eV in this supercell, leaves open that this hop gives a lower path, once 0.32 eV is allowed for that energy's error. The search ran in the learned potential PET-MAD, in a supercell of 64 atoms that repeats every 13.0 Å, with the crystal's lattice held. The supercell is neutral, but its interstitial may pass charge to the crystal's bands, and a real one may be charged. As the potential relaxes it in this supercell, without DFT, the interstitial can rest in several forms. Form A is a pair of Sb atoms 2.68 Å apart that share one Sb site. Form B, which is 0.06 eV higher, is at (0.23, 0.50, 0.25), with 2 Au at 2.94 Å, 1 Sb at 2.94 Å and 4 K at 3.15 to 3.46 Å (1 atom of K has moved 1.8 Å). Form C, which is 0.08 eV higher, is a pair of Sb atoms 2.73 Å apart that share one Sb site. Form D, which is 0.11 eV higher, is at (0.32, 0.40, 0.25), with 2 Au at 2.77 Å, 1 Sb at 2.81 Å and 2 K at 3.04 to 3.48 Å (1 atom of K has moved 1.4 Å). In r²SCAN+rVV10, form B is the lowest, and form D is 0.07 eV higher, form C is 0.08 eV higher and form A is 0.24 eV higher. Energies are counted from the interstitial's lowest form, and the potential's values, in the same supercell, are in brackets. Those values, all of the potential's other figures below and the lengths of the hops come from structures that the potential relaxed and DFT didn't. The potential's figures are counted from its own lowest form, which it puts 0.06 eV below the one that is lowest in r²SCAN+rVV10. The interstitial's hops calculated in r²SCAN+rVV10 are one from form B to form C, in which 2 atoms move together, by 3.54 and 1.24 Å, with its saddle at 0.01 eV (0.32); one from form C to form A, in which 3 atoms move together, by 3.55, 1.24 and 1.16 Å, at 0.04 eV (0.33); one from form B to form D, of 3.46 Å, at 0.05 eV (0.33); one from form B to form D, of 1.24 Å in the ab plane, at 0.12 eV (0.26); one from form B to form A, in which 2 atoms move together, by 2.63 and 1.52 Å, at 0.18 eV (0.14); one from form B to form A, in which 2 atoms move together, by 2.36 and 1.52 Å, at 0.19 eV (0.16); one from form C to form C, in which 2 atoms move together, by 1.42 and 1.42 Å, at 0.19 eV (0.12); one from form C to form D, in which 2 atoms move together, by 1.24 and 0.77 Å, at 0.22 eV (0.20); one from form C to form D, in which 2 atoms move together, by 2.04 and 1.57 Å, at 0.24 eV (0.24); one from form C to form C, in which 3 atoms move together, by 3.37, 1.57 and 1.57 Å, at 0.25 eV (0.27); one from form A to form A, in which 3 atoms move together, by 3.48, 1.53 and 1.52 Å, at 0.25 eV (0.26); one from form A to form A, of 0.92 Å along a, at 0.28 eV (0.04); one from form B to form C, in which 2 atoms move together, by 2.17 and 1.57 Å, at 0.31 eV (0.30); one from form C to form A, in which the interstitial only turns in place, 2 atoms moving by 1.32 and 0.97 Å, at 0.33 eV (0.27). The potential's own energies, on structures that it relaxed and DFT didn't, give 0.26 eV in this supercell. Taken as they stand, DFT's give a path along c at 0.07 eV. That figure is at best an upper limit, and doesn't count as a value. For such a defect a potential can be much farther from DFT than for a simple ion in a salt. In the supercell the potential has 0.26 eV for the saddle that limits its own easiest path, and on the same structures, with no atom moved, a second potential, PET-OMat, has 0.25 eV."]}, "run_times": {"this_calculation": ["The learned potential PET-MAD, relaxations and nudged elastic bands for an interstitial's hops, then single points of the smaller cell in PET-OMat (65 atoms, at least 31 paths, minima and saddles relaxed again with 321 atoms): 3.8 h on 16 vCPUs (AMD EPYC).", "The learned potential PET-MAD, finite-difference Hessian to precondition DFT's steps, 18 runs (65 atoms): 32 to 40 s each on 4 vCPUs (Intel Xeon), summing to 10 min.", "r²SCAN+rVV10 single point, 36 runs (65 atoms, 1 k-point, spin-polarised): 18 to 46 s each on 16 vCPUs (AMD EPYC), summing to 18 min.", "Together these used 66 vCPU-hours."]}}